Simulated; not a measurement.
{"formula": "La3Au3In8", "space_group": "C2/m", "property": "relaxed structure and formation energy", "method": {"name": "r²SCAN", "program": "our DFT code", "known_error": "On alloys and other crystals with few anions or none in our tests, it missed measured formation enthalpies by 0.05 eV per atom and volumes by 1.5% on average. Its competing phases and elements may have used any of our builds. Put on one zero, their energies agreed within 0.13 meV per atom in nine of ten, but about one magnetic run in fifty ended in another state."}, "notes": ["A learned potential took the relaxation's first steps, and DFT finished it. No distortion of lower symmetry was looked for, except any that an order of spins or orbitals brings, so the crystal may be unstable against one.", "The values with spin–orbit coupling rest on a further run, with no atom moved. All the others leave it out. In our tests on six compounds, our DFT code and VASP differed by 0.01 eV per atom on average in the coupling's effect on the formation energy.", "The hull is built from a list of measured and predicted phases of these elements, in the same method. Most of those were relaxed by a learned potential and then loosely by DFT, which in a few left the potential's cell as it was.", "In our tests the cohesive energies of 22 transition metals missed by 0.4 eV per atom on average, and a compound carries its elements' errors in proportion.", "The states at the Fermi level are averaged over about 0.1 eV.", "A label such as La1 counts that element's sites, in the structure's order.", "The formation energy is relative to double hcp La, fcc Au and tetragonal In.", "Our list of phases has no other structure of this formula, so none was compared."], "values": {"formation_energy_eV_per_atom": -0.607, "energy_above_hull_meV_per_atom": 46, "cohesive_energy_eV_per_atom": 3.55, "band_gap_eV": 0.0, "states_at_fermi_level_per_eV_per_atom": 0.4, "unenhanced_sommerfeld_coefficient_mJ_per_K2_per_mol_of_atoms": 0.94, "density_g_per_cm3": 9.15, "volume_Å3_per_atom": 24.97, "magnetic_order": "none", "formation_energy_with_spin_orbit_eV_per_atom": -0.618, "band_gap_with_spin_orbit_eV": 0.0, "states_at_fermi_level_with_spin_orbit_per_eV_per_atom": 0.4, "dimensions_of_bonding": 3, "is_polar": false, "nearest_neighbours_Å": {"Au–In": 2.72, "In–In": 2.96, "La–In": 3.32}, "neighbours": {"La1": "8 In (4 at 3.43, 2 at 3.58 and 2 at 3.63 Å) and 4 Au at 3.54 Å", "La2": "10 In at 3.32 to 3.84 Å and 5 Au (2 at 3.42, 2 at 3.67 and 1 at 3.69 Å)", "Au1": "8 In (2 at 3.05, 4 at 3.06 and 2 at 3.07 Å) and 4 La at 3.67 Å [cuboctahedron]", "Au2": "5 In at 2.72 to 2.91 Å and 5 La (2 at 3.42, 2 at 3.54 and 1 at 3.69 Å)", "In1": "5 In (1 at 2.96, 2 at 2.98 and 2 at 3.13 Å), 1 Au at 3.05 Å and 4 La (2 at 3.46, 1 at 3.58 and 1 at 3.84 Å)", "In2": "4 Au (2 at 2.79, 1 at 2.91 and 1 at 3.07 Å), 2 In at 3.20 Å and 4 La (2 at 3.32, 1 at 3.48 and 1 at 3.63 Å)", "In3": "1 Au at 2.72 Å, 4 In (1 at 2.96, 2 at 2.98 and 1 at 3.02 Å) and 4 La at 3.43 Å", "In4": "3 Au (1 at 2.80 and 2 at 3.06 Å), 5 In (1 at 3.02, 2 at 3.13 and 2 at 3.20 Å) and 2 La at 3.36 and 3.41 Å"}, "lowest_mixture_of_other_formulas": [{"formula": "La2Au3In5", "space_group": "Cmc2_1", "share_of_atoms": 0.714, "formation_energy_eV_per_atom": -0.676, "structure_is_from": "Alexandria"}, {"formula": "LaIn3", "space_group": "P6_3/mmc", "share_of_atoms": 0.286, "formation_energy_eV_per_atom": -0.598, "structure_is_by_analogy": true}], "energy_above_that_mixture_meV_per_atom": 46}, "structure": {"cell": {"a": 17.296, "b": 4.775, "c": 10.512, "beta": 126.36}, "sites": [["La", "2a", 0, 0, 0], ["La", "4i", 0.2996, 0, 0.3128], ["Au", "2c", 0, 0, 0.5], ["Au", "4i", 0.348, 0, 0.7053], ["In", "4i", 0.1446, 0, 0.859], ["In", "4i", 0.1485, 0, 0.4285], ["In", "4i", 0.3455, 0, 0.962], ["In", "4i", 0.4979, 0, 0.3155]], "relaxed_in": "r²SCAN", "before_relaxation": {"source": "a calculated one from the Alexandria database", "space_group": "C2/m", "cell": {"a": 17.378, "b": 4.826, "c": 10.574, "beta": 126.56}, "sites": [["La", "2a", 0, 0, 0], ["La", "4i", 0.2978, 0, 0.3122], ["Au", "2c", 0, 0, 0.5], ["Au", "4i", 0.3474, 0, 0.7038], ["In", "4i", 0.1457, 0, 0.8598], ["In", "4i", 0.1468, 0, 0.427], ["In", "4i", 0.3477, 0, 0.9633], ["In", "4i", 0.4976, 0, 0.3192]]}}, "notes_on_the_results": {"notes": ["No lower state came from starting with parallel or opposed spins."]}, "run_times": {"relaxation_and_ground_state": ["The learned potential PET-MAD, first guess at the structure, which DFT may not use (14 atoms): 11 s on 4 vCPUs (Intel Xeon).", "Our DFT code, r²SCAN single point, 2 runs (14 atoms): 37 s (96 k-points, light settings) and 48 s (36 k-points, spin-polarised) on 4 vCPUs (Intel Xeon).", "Our DFT code, r²SCAN single point, 10 runs: from 9 s (14 atoms, 96 k-points, spin-polarised, light settings) to 51 s (28 atoms, 48 k-points, spin-polarised, light settings) on 16 vCPUs, summing to 3.6 min.", "Our DFT code, r²SCAN relaxation, 2 runs (14 atoms): 16 s (135 k-points, 7 steps) and 33 s (288 k-points, 5 steps) on 16 vCPUs (AMD EPYC).", "Our DFT code, r²SCAN single point with band energies (14 atoms, 135 k-points, bands at 218 k-points): 34 s on 16 vCPUs (AMD EPYC).", "Our DFT code, r²SCAN single point with density of states (14 atoms, 72 k-points, 576-point k-mesh for the density of states): 27 s on 16 vCPUs (Intel Xeon).", "Our DFT code, r²SCAN+SOC single point with density of states (14 atoms, 72 k-points, 576-point k-mesh for the density of states): 1.7 min on 16 vCPUs (AMD EPYC).", "Together these used 2.0 vCPU-hours."]}}